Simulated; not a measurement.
{"formula": "CuAlTe2", "space_group": "I-42d", "property": "point defect", "of": {"defect": "Cu on Al's site"}, "method": {"name": "r²SCAN+rVV10 supercell at one k-point, searched from several starting structures in PBEsol, corrected for its size, and set against HSE06's band edges", "program": "VASP 6.6.1, with our DFT code for the band edges and the permittivity, and pydefect 0.10.1 for the correction", "known_error": "This sort of defect wasn't checked systematically, but donors' levels deeper than 0.1 eV were 0.4 eV from measured ones on average, and anion vacancies' 0.6 eV; formation energies were 0.5 eV off for Schottky and Frenkel pairs, nearly all in halides, and a like calculation of neutral oxygen vacancies was 0.8 eV off."}, "notes": ["Charges from +2 to −4 were calculated, in a supercell of 48 atoms whose images lie 11.2 Å apart. There, at one mean-value k-point, away from Γ, VASP relaxed 20 defect structures with PBEsol, and then, with r²SCAN+rVV10, the best at each charge that the defect held. A relaxation stops, often at its first step in the second functional, once it is predicted to gain under 4 meV more in the first or 8 meV in the second, and that gain is counted. One that runs out of steps may have up to 50 meV left. The size correction (after Kumagai and Oba) uses a static permittivity of 9.9 to 10.3 by axis.", "Only the nearest neighbours are listed, so longer bonds may be left out.", "The remaining notes are on the crystal's structure and ground state.", "r²SCAN+rVV10 puts Cu's and Ag's filled d levels too high, so such a compound's gap is typically 0.6 to 1.1 eV too narrow, and can close.", "With spin–orbit coupling a gap in r²SCAN+rVV10 is usually too narrow, so it needn't be nearer the real one than the gap without."], "caution": "Some of these results are doubtful; see the notes after them.", "values": {"stable_charges": null, "transition_levels": null, "formation_energy_with_fermi_level_at_valence_band_top_eV": null, "formation_energy_with_fermi_level_in_mid_gap_eV": null}, "structure": {"cell": {"a": 6.014, "c": 11.955}, "sites": [["Cu", "4a", 0, 0, 0], ["Al", "4b", 0, 0, 0.5], ["Te", "8d", 0.2408, 0.25, 0.125]], "relaxed_in": "r²SCAN+rVV10", "starting_structure": "a calculated one from the Materials Project"}, "ground_state": {"method": "r²SCAN+rVV10", "program": "our DFT code", "energy_above_hull_meV_per_atom": 0, "magnetic_order": "none"}, "notes_on_the_results": {"notes": ["The band edges are HSE06's, by our DFT code, 2.3 eV apart. Aligned by the mean electrostatic potential, HSE06's valence-band top lies 0.48 eV below r²SCAN+rVV10's, and its conduction-band bottom 0.07 eV above r²SCAN+rVV10's, whose gap is 1.71 eV with the supercell's settings. These values leave out spin–orbit coupling, which narrows the ground state's gap by 0.16 eV. Unless it is said below, a deep level stays put while those edges move, so its depth changes by that edge's shift.", "The defect's levels aren't settled, since at a charge of −4 the whole cell rearranged. Started from the same rearrangement, the perfect supercell gains nothing that matters in PBEsol, so the rearrangement is the defect's own, and reaches too far for this cell.", "The study goes on without counting those runs of the defect, so none of the numbers below is settled. As the Fermi level rises through the gap, the defect's charge goes from 0 to −1, then −2. (0/−1) isn't settled: at a charge of 0, a further hole may well be held like the one before it, but this method can't show by how much. (−1/−2) lies 1.09 eV above the valence-band top and 1.17 eV below the conduction-band bottom. It isn't known whether the defect can turn positive. But one of the defect's orbitals is on the border between those that move with their band edge and those that don't, which leaves its deepest level (between 0.61 and 1.09 eV from the nearer band edge) and its level (−1/−2) unsettled.", "At a charge of −2, it has 4 Te at 2.56 Å, where Al had 4 Te at 2.63 Å. At a charge of −1, with one unpaired electron and 44% of the atoms' spin on three Cu and two Te, it has 4 Te at 2.56 Å, where Al had 4 Te at 2.63 Å.", "Formation energy, not settled: −0.34 eV with the Fermi level in mid-gap (0.78 eV or less at the valence-band top and −2.60 eV at the conduction-band bottom), under the conditions of growth that favour the defect most, with chemical potentials, counted from the elements at 0 K, of −0.13 eV for Cu and −1.45 eV for Al, in equilibrium with solid CuTe from the Materials Project. Under the conditions that favour it least, it costs 0.72 eV more. Where the energy is below zero, the defect would form until it had moved the Fermi level.", "At a charge of −1 the defect can capture an electron from the conduction-band bottom, which frees 1.17 eV. Its luminescence isn't settled, since its level (−1/−2) turns on whether one of its orbitals moves with a band edge, which is in doubt, so these numbers are only for information. The atoms then move, by 0.9 amu^½ Å in mass-weighted distance, and give 0.06 eV to phonons, so the emission peaks at 1.11 eV. Of that relaxation, 0.04 eV is the correction for the cell's size, mostly for the ions' polarisation beyond it. The motion and its forces are only those within the cell. They relax too little within the cell for the phonons' energy to be told from noise, but by a classical estimate the band is 0.13 eV wide at half its height at 300 K. As it came, that energy is 29 meV, for a Huang–Rhys factor of 2.1, which is only for information. The two states' parabolas cross 5.1 eV up, which is the classical barrier to capture without light. Any error in HSE06's gap passes into these energies.", "At a charge of −4 at least one starting structure didn't settle, or rearranged the whole cell, and is left out. Where Cu has a partly filled d or f shell, its levels are less sure, since r²SCAN misplaces such a shell.", "These further numbers aren't settled. Another state at a charge of −4 isn't counted, since the whole cell rearranged. If it is counted, then by r²SCAN+rVV10's own states, at +2, +1, 0, −1, −2 and −4, (0/−1) lies 0.29 eV inside the valence band, and the uncounted state at a charge of −4 misses being stable by 0.63 eV. A carrier in a wide orbital is counted from its band edge there, and moves with it from r²SCAN to HSE06. The energy of so spread a hole depends on the cell. At its one k-point, the perfect crystal's highest filled level lies 0.18 eV below the valence-band top."]}, "run_times": {"this_property": ["Our DFT code, r²SCAN single point, 2 runs (8 atoms): 8 s (75 k-points) and 12 s (200 k-points) on 4 vCPUs (AMD EPYC).", "Our DFT code, r²SCAN single point with band energies, 3 runs (8 atoms): from 6 s (5×5×5 k-mesh, bands at 4 k-points) to 10 s (75 k-points, bands at 49 k-points) on 4 vCPUs (AMD EPYC), summing to 23 s.", "Our DFT code, HSE06 single point with band energies (8 atoms, 75 k-points, bands at 4 k-points): 73 s on 16 vCPUs (AMD EPYC).", "Our DFT code, r²SCAN DFPT Γ-point phonons, permittivity and Born charges with their ground state (8 atoms, 75 k-points, 7×7×7 k-mesh for the density and further k-points of its own for the field's response): 46 s on 16 vCPUs (AMD EPYC).", "pydefect, finite-size charge corrections, 24 runs: 2 to 3 s each on 4 vCPUs (AMD EPYC), summing to 57 s.", "Its runs, timed or not, include those on the perfect crystal, and any on an element, but not those behind its hull of competing phases."]}}